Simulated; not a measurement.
{"formula": "Pd3GaBi2", "space_group": "Cmc2_1", "property": "electric field gradients and quadrupole couplings", "method": {"name": "r²SCAN", "program": "our DFT code", "known_error": "In our tests on 74 crystals, 83 quadrupole couplings of various elements lay typically 10% from the measured ones, and within 25% four times in five, though small ones can be far off."}, "notes": ["The gradients are for atoms at rest. Vzz is the tensor's principal value of largest size. A coupling is the size of eQVzz/h, for the isotope's tabulated quadrupole moment Q (Stone, IAEA, INDC(NDS)-0833, 2021, and for Bi arXiv:2503.19488). A site's number counts its element's sites in the structure's order. The gradients are calculated with harder PAW data than usual, which can change the gradients at elements other than Bi by about a tenth.", "Spin–orbit coupling is left out, which can move the gradients at and beside Bi. In our tests it moved some heavy elements' by next to nothing, and Bi's in Bi₂Se₃ by over half."], "caution": "Some of these results are doubtful; see the notes after them.", "values": {"sites": {"Pd1": {"Vzz_1e21_V_per_m2": 2.1, "asymmetry": 0.49, "isotope": "105Pd", "quadrupole_coupling_size_MHz": 33.5, "highest_NQR_line_MHz": 9.63}, "Pd2": {"Vzz_1e21_V_per_m2": -1.87, "asymmetry": 0.94, "isotope": "105Pd", "quadrupole_coupling_size_MHz": 29.8, "highest_NQR_line_MHz": 7.96}, "Ga": {"Vzz_1e21_V_per_m2": 5.12, "asymmetry": 0.74, "isotope": "69Ga", "quadrupole_coupling_size_MHz": 21.2, "highest_NQR_line_MHz": 11.5}, "Bi": {"Vzz_1e21_V_per_m2": 32.3, "asymmetry": 0.61, "Vzz_axis": "at 75° to its shortest bond (to Pd)", "isotope": "209Bi", "quadrupole_coupling_size_MHz": 330, "highest_NQR_line_MHz": 53.3}}}, "structure": {"cell": {"a": 11.879, "b": 6.967, "c": 5.851}, "sites": [["Pd", "4a", 0, 0.0535, 0], ["Pd", "8b", 0.1233, 0.4565, 0.0241], ["Ga", "4a", 0, 0.2953, 0.3203], ["Bi", "8b", 0.1704, 0.173, 0.7038]], "relaxed_in": "r²SCAN", "starting_structure": "a calculated one from the Alexandria database"}, "ground_state": {"method": "r²SCAN", "program": "our DFT code", "energy_above_hull_meV_per_atom": 49, "magnetic_order": "none"}, "notes_on_the_results": {"notes": ["By Löwdin's projections, Bi's p orbital along the axis of Vzz holds 0.94 electrons, and the two across it 1.07 each on average. These counts move charge from anions to cations, so they compare only between sites with like neighbours, and to about 0.03 electron. In our tests an imbalance of under 0.2 electron followed the gradient poorly.", "The gradient at Pd1 and Pd2 is what is left of large parts that cancel. In our repeats of gradients over 0.3 × 10²¹ V/m² that passed our other checks, our DFT code's and VASP's sizes differed by over a quarter at 3 of 36 sites of Pd and 12 of 55 of Pt.", "At Pd1, Pd2 and Ga, a coarser mesh of k-points may change the gradient by up to a quarter, or by 0.04 × 10²¹ V/m² where it is small.", "Where the asymmetry is near 1, Vzz's sign and axis say little."]}, "run_times": {"this_property": ["Our DFT code, r²SCAN single point with electric field gradients (12 atoms, 768 k-points, 800 eV cutoff): 2.1 min on 16 vCPUs (Intel Xeon).", "Our DFT code, r²SCAN single point with electric field gradients (12 atoms, 360 k-points, 800 eV cutoff): 5.0 min on 4 vCPUs (Intel Xeon).", "Our DFT code, r²SCAN single point (12 atoms, 360 k-points): 2.1 min on 4 vCPUs (Intel Xeon).", "Together these used 62 vCPU-minutes."]}}